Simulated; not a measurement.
{"formula": "In2SiS3", "space_group": "P-1", "property": "spin–orbit splittings at the band edges", "method": {"name": "r²SCAN with spin–orbit coupling", "program": "dft", "known_error": "In our tests on 11 semiconductors with no atom heavier than tellurium, r²SCAN's split-off energies were typically 5% under the measured ones (in Carrier and Wei, arXiv:cond-mat/0403409), while its gaps are usually too narrow, and its spin splittings have had only one test against measurement (Sakano et al., arXiv:1205.3005)."}, "notes": ["The bands, and so the gap, were made self-consistent with spin–orbit coupling, with no atom moved.", "The crystal has an inversion, which with time reversal keeps every level twofold, so no band's spins are split.", "Coordinates of k are in the reciprocal axes of the conventional cell."], "caution": "The crystal's structure or ground state is in some doubt; see the notes after the results.", "values": {"r²SCAN_gap_without_the_coupling_eV": 0.83, "r²SCAN_gap_with_the_coupling_eV": 0.81, "valence_top_at": "near k = (0.42, −0.52, 0.1)", "conduction_bottom_at": "near k = (0.21, −0.52, 0.31)", "valence_spin_splitting_meV": 0, "valence_spin_splitting_coefficient_α_eV_Å": 0, "conduction_spin_splitting_meV": 0, "conduction_spin_splitting_coefficient_α_eV_Å": 0}, "structure": {"cell": {"a": 6.379, "b": 6.73, "c": 8.462, "alpha": 107.47, "beta": 94.14, "gamma": 116.65}, "sites": [["In", "2i", 0.0952, 0.361, 0.1767], ["In", "2i", 0.3612, 0.2504, 0.5639], ["Si", "2i", 0.4534, 0.0316, 0.1673], ["S", "2i", 0.1092, 0.9488, 0.2095], ["S", "2i", 0.279, 0.8249, 0.6094], ["S", "2i", 0.4385, 0.728, 0.9718]], "relaxed_in": "r²SCAN+rVV10", "starting_structure": "a guess, made by putting other elements into another crystal's structure, and relaxing or resizing it with learned potentials"}, "ground_state": {"method": "r²SCAN+rVV10", "program": "dft", "energy_above_hull_meV_per_atom": 83, "magnetic_order": "none"}, "notes_on_the_results": {"notes": ["Without the coupling, neither edge is a threefold level that lies clear of the other bands, so no split-off energy is given.", "The remaining notes are on the crystal's structure and ground state.", "The crystal's strongest bonds, judged by their lengths, formed layers before its relaxation, and now form a three-dimensional network.", "At its size, the gap in r²SCAN+rVV10 is typically 20 to 40% too narrow, by our tests, and can be under half the real one."]}, "run_times": {"this_property": ["r²SCAN single point (12 atoms, 48 k-points): 10 s on 4 vCPUs (Intel Xeon).", "r²SCAN single point (12 atoms, 144 k-points): 9 s on 16 vCPUs (AMD EPYC).", "r²SCAN single point with band energies, 3 runs (12 atoms, 90 k-points): from 9 s (bands at 61 k-points) to 11 s (bands at 252 k-points) on 16 vCPUs (AMD EPYC), summing to 29 s.", "r²SCAN+SOC single point with band energies (12 atoms, 60 k-points, with a search for the band edges over many further k-points): 16 s on 16 vCPUs (AMD EPYC).", "Together these used 15 vCPU-minutes."]}}